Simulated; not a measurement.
{"formula": "Ac2FeCrO6", "space_group": "P4/mmm", "property": "band gap", "method": {"name": "HSE06, without phonons or spin–orbit coupling, but for the values that name the coupling", "program": "dft", "known_error": "In our tests on 44 magnetic insulators of 3d metals, HSE06 missed the measured gap, mostly an edge of absorption, by 0.7 eV on average, and was usually too wide."}, "notes": ["Whether the gap is direct is judged in the zone of the magnetic cell, which is twice as large as the crystal's primitive cell and folds its bands.", "Excitations within a partly filled d shell can absorb light far below this gap.", "That is with the moments along c, and is only an estimate, since a magnet's band edges may be other states in the two methods.", "The remaining notes are on the crystal's structure and ground state.", "r²SCAN+U can choose the wrong magnetic order, or give one to a crystal that really has none."], "caution": "The crystal's structure or ground state is in some doubt; see the notes after the results.", "values": {"band_gap_eV": 3.36, "gap_type": "indirect", "least_direct_gap_eV": 3.49, "band_gap_with_spin_orbit_eV": 3.35, "sizes_of_the_largest_moments_within_atomic_spheres_μB": {"Fe": 3.97, "Cr": 2.39}}, "structure": {"cell": {"a": 5.606, "c": 3.955}, "sites": [["Fe", "1a", 0, 0, 0], ["Cr", "1c", 0.5, 0.5, 0], ["Ac", "2e", 0, 0.5, 0.5], ["O", "1b", 0, 0, 0.5], ["O", "1d", 0.5, 0.5, 0.5], ["O", "4j", 0.2518, 0.2518, 0]], "relaxed_in": "r²SCAN+U (U = 2.5 eV on Fe and 1 eV on Cr)", "starting_structure": "a calculated one from the Alexandria database"}, "ground_state": {"method": "r²SCAN+U", "program": "dft", "energy_above_hull_meV_per_atom": 13, "band_gap_eV": 2.13, "band_gap_with_spin_orbit_eV": 2.12, "magnetic_order": "antiferromagnetic"}, "notes_on_the_results": {"notes": ["The gap with spin–orbit coupling is HSE06's, less the 0.01 eV that the coupling takes from the gap in r²SCAN+U on this structure.", "The remaining notes are on the crystal's structure and ground state.", "In its magnetic order, a distortion shifts atoms by up to 0.01 Å, which is averaged out in the structure that is given."]}, "run_times": {"this_property": ["HSE06 single point with band energies (20 atoms, 3×3×3 k-mesh, bands at 8 k-points, spin-polarised): 61 s on 32 vCPUs (Intel Xeon)."]}}